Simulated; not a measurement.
{"what": "The passage of one Rh atom through monolayer InSe with one Se vacancy in the upper face.", "series": ["Metals through monolayer InSe with one Se vacancy in the upper face (the metal changes)", "Rh through openings in monolayer InSe (the opening changes)", "Rh through sheets with one chalcogen vacancy in the upper face (the sheet changes)"], "method": "Plane-wave PAW DFT in our DFT code, with a smooth cutoff about 450 eV, Gaussian smearing of 0.01 eV, a dipole correction and a search for lower electronic states at each minimum and top. Structures, and every value that names no other method, are from r²SCAN+rVV10 on Γ alone, at its own lattice constant. The values of HSE06+rVV10, rev-vdW-DF2, RPBE are single points at those structures, and not their own minima or saddles. HSE06's rVV10 has our DFT code's own fitted damping. RPBE has no dispersion. Each value under energies includes the change that r²SCAN+rVV10 gave on a Γ-centred 3×3 k-mesh. The periodic cell is neutral, with one guest, and the sheet free-standing, with no substrate, metal film or field. Energies are static, with no zero-point or thermal terms, and with collinear spin and no spin–orbit coupling.", "search": "The learned potential PET-MAD-S 1.6 proposed the structures: it dropped the atom on up to ten spots of each face (or of one, where they're alike) and put it at 16 random places in the sheet, all within 2.9 Å of the defect's middle, and relaxed 5 ways through, of which 1 had its minima relaxed in DFT. The minima and tops given here were then relaxed in r²SCAN+rVV10, with every atom free and the cell fixed, the tops by a climbing elastic band. The atom was also dropped into the widest channel, and straight over the potential's best landing, in r²SCAN+rVV10 itself. The path is the lowest over all those hops, which may be joined through copies by symmetry. Hops that looked far lower than the highest weren't climbed. No search was made for a path on which one of the sheet's atoms goes on in the guest's place, so a lower route may exist. Bands were split at their relaxed dips, which then count as stops.", "lab_check": "The barriers are unchecked, as we found no measured one for a metal's passage through a known opening. Against related measurements, mostly on supported sheets or bulk crystals, r²SCAN+rVV10 missed two of our marks. Taking a top under the free atom's energy plus 0.3 eV as passable, it gave 4 of 5 reported outcomes (3 of them inferred with DFT's help), but not the only one that was blocked, Au at bilayer silica. For K on graphene it gave a binding 46% (0.46 eV) stronger, and a height just over 7% lower, than those on graphite, against marks of 25% and 7%. It met our marks on 6 bond lengths in graphene's holes (1.2% off on average; 4 are EXAFS fits of N-doped carbon powders) and on adatoms' sites and magnetism (5 of 6 right, but not Co's site).", "known_errors": "The search can miss a lower path or minimum. A second one, with other random starts and twice the effort, moved 5 of 58 random cases' barriers by over 0.1 eV: one down by 0.4 eV (53%), and four up by 8 to 14%. Another learned potential led DFT to a barrier over 0.1 eV lower in 2 of 27 (by 4 to 5%), and to such a deeper minimum in 1 of 28 (by 7% of its binding). Cells about twice as large moved 10 barriers by 0.05 eV on average (1.5% of their mean, but 45% of the smallest), and their binding energies by up to 7%, though the cases that depend most on the k-mesh weren't among them. In 4 cases VASP, on the same structures, differed by up to 0.02 eV in the barrier (at most 8%) and up to 0.13 eV in the binding energy (29% of that one).", "definitions": "A minimum counts if the guest has pulled none of the sheet's atoms from its place and lies within 3.7 Å of the defect's axis, or else only where no other was found. A landing is the lowest such one that an atom dropped from that side relaxed into, which can lie within the sheet, or at which the proposed paths stopped at over 3.2 Å from the middle on that side, if the way from there has the same top. A barrier is the path's top over that landing, so it leaves out the energy to get away again afterwards. The binding energy is the free atom's and the empty sheet's, less that of the deepest minimum that counts, which needn't lie on the path. A height is over the sheet's middle plane, as that lies about the atom. The solid metal is fcc Rh. An atom is out of its place if it has lost over half of its bonds or, except at a landing, if the guest has taken its site. Such exchanges weren't searched for, and can lie much deeper. Where the atom slides on from such a landing, over humps of under 0.1 eV, to a minimum that still lies over 0.2 Å on its side, that is the landing instead.", "empty_sheet": {"cell": "In32Se31", "unstrained_lattice_constant_A": 4.007, "faces_are_alike": false, "widest_straight_channel_radius_to_the_nuclei_A": 2.16, "cell_moment_muB": {"r²SCAN+rVV10": 0.0, "HSE06+rVV10": 0.0, "rev-vdW-DF2": 0.0, "RPBE": 0.0}, "highest_filled_and_lowest_empty_level_from_the_upper_vacuum_eV": {"r²SCAN+rVV10": [-5.92, -4.2], "HSE06+rVV10": [-6.11, -4.07]}, "about": "This is the lowest form that was found from starts near the plain cut. One whose atoms have hopped to other sites could be lower.", "largest_move_as_the_opening_relaxed_A": 0.35}, "free_atom_moment_muB": {"r²SCAN+rVV10": 3.0, "HSE06+rVV10": 3.0, "rev-vdW-DF2": 3.0, "RPBE": 3.0}, "outcome": "From below the atom can stop at a height of -3.4 Å, but a way that never rises more than 0.1 eV above that leads on to a minimum that is 0.50 eV lower, in r²SCAN+rVV10 on the coarser k-mesh. So that minimum is taken as the landing. A trap lies on the path, out of which the atom has to climb about 1.5 eV in r²SCAN+rVV10, more than the barrier from above. On the way from below the atom meets a trap, out of which it has to climb about 0.9 eV in r²SCAN+rVV10, more than the barrier from that side.", "energies": {"barrier_from_above_eV": {"r²SCAN+rVV10": 1.06, "HSE06+rVV10": 0.98, "rev-vdW-DF2": 0.75, "RPBE": 0.86}, "barrier_from_below_eV": {"r²SCAN+rVV10": 0.28, "HSE06+rVV10": 0.24, "rev-vdW-DF2": 0.28, "RPBE": 0.41}, "binding_energy_eV": {"r²SCAN+rVV10": 6.2, "HSE06+rVV10": 5.93, "rev-vdW-DF2": 6.26, "RPBE": 5.22}, "top_over_the_free_atom_eV": {"r²SCAN+rVV10": -3.17, "HSE06+rVV10": -2.87, "rev-vdW-DF2": -3.59, "RPBE": -2.53}, "top_over_the_deepest_minimum_eV": {"r²SCAN+rVV10": 3.03, "HSE06+rVV10": 3.06, "rev-vdW-DF2": 2.67, "RPBE": 2.69}, "deepest_minimum_over_the_solid_metal_eV": {"r²SCAN+rVV10": -0.42}, "top_over_the_solid_metal_eV": {"r²SCAN+rVV10": 2.62}, "deepest_minimum_over_an_adatom_on_the_perfect_sheet_eV": {"r²SCAN+rVV10": -2.78, "HSE06+rVV10": -2.85, "rev-vdW-DF2": -2.43, "RPBE": -2.32}, "top_over_an_adatom_on_the_perfect_sheet_eV": {"r²SCAN+rVV10": 0.25, "HSE06+rVV10": 0.21, "rev-vdW-DF2": 0.24, "RPBE": 0.37}}, "agreement": {"barrier_from_above": "The 4 functionals span 0.31 eV (29% of r²SCAN+rVV10's value), and agree on the sign.", "binding_energy": "The 4 functionals span 1.04 eV (17% of r²SCAN+rVV10's value), and agree on the sign.", "top_over_the_free_atom": "The 4 functionals span 1.06 eV (33% of r²SCAN+rVV10's value), and agree on the sign."}, "landing_from_above": {"height_A": 2.69, "nearest_neighbours_A": {"In": [2.58, 2.58, 2.58]}, "guest_hirshfeld_moment_muB": 0.78, "guest_bader_charge_e": -0.42, "largest_move_of_a_sheet_atom_A": 0.27, "cell_moment_muB": {"r²SCAN+rVV10": 1.0, "HSE06+rVV10": 1.0, "rev-vdW-DF2": 1.0, "RPBE": 1.0}, "highest_filled_and_lowest_empty_level_from_the_upper_vacuum_eV": {"r²SCAN+rVV10": [-6.03, -5.44], "HSE06+rVV10": [-6.23, -4.75]}}, "landing_from_below": {"height_A": -2.7, "nearest_neighbours_A": {"Se": [2.31, 2.61, 2.65], "In": [2.55, 2.57, 3.04]}, "guest_hirshfeld_moment_muB": 0.56, "guest_bader_charge_e": -0.16, "sheet_bonds_opened": ["In–Se from 2.65 to 3.25 Å"], "largest_move_of_a_sheet_atom_A": 0.7, "cell_moment_muB": {"r²SCAN+rVV10": 1.0, "HSE06+rVV10": 1.0, "rev-vdW-DF2": 1.0, "RPBE": 1.0}, "highest_filled_and_lowest_empty_level_from_the_upper_vacuum_eV": {"r²SCAN+rVV10": [-5.67, -4.67], "HSE06+rVV10": [-6.05, -4.28]}}, "deepest_minimum": {"height_A": 0.1, "nearest_neighbours_A": {"In": [2.58, 2.58, 2.58, 2.71, 2.71, 2.71]}, "guest_hirshfeld_moment_muB": 0.37, "guest_bader_charge_e": -0.77, "largest_move_of_a_sheet_atom_A": 0.16, "cell_moment_muB": {"r²SCAN+rVV10": 1.0, "HSE06+rVV10": 1.0, "rev-vdW-DF2": 1.0, "RPBE": 1.0}, "highest_filled_and_lowest_empty_level_from_the_upper_vacuum_eV": {"r²SCAN+rVV10": [-5.14, -4.61], "HSE06+rVV10": [-5.36, -4.4]}}, "top_of_the_path": {"height_A": -1.85, "nearest_neighbours_A": {"In": [2.47, 2.62, 2.69], "Se": [2.5, 2.54, 2.71]}, "guest_hirshfeld_moment_muB": 0.56, "guest_bader_charge_e": -0.19, "largest_move_of_a_sheet_atom_A": 0.52, "cell_moment_muB": {"r²SCAN+rVV10": 1.0, "HSE06+rVV10": 1.0, "rev-vdW-DF2": 1.0, "RPBE": 1.0}, "highest_filled_and_lowest_empty_level_from_the_upper_vacuum_eV": {"r²SCAN+rVV10": [-5.62, -4.99], "HSE06+rVV10": [-5.9, -4.64]}, "energy_of_bending_the_sheet_alone_eV": 1.02}, "path": {"about": "From above to below, in r²SCAN+rVV10, without the finer mesh. Energies count from the landing from above, and the images' include the smearing's entropy.", "steps": [{"minimum_eV": 0.0, "height_A": 2.69, "nearest_neighbours_A": {"In": [2.58, 2.58, 2.58]}}, {"hop": "climbed", "top_eV": 0.5, "images_height_A": [2.69, 2.6, 2.3, 1.79, 1.45, 1.24, 1.04, 0.62, 0.35], "images_eV": [0.0, 0.16, 0.27, 0.5, 0.37, 0.25, 0.09, -0.09, -0.39], "images_cell_moment_muB": [1.0, 1.0, 1.0, 1.0, 1.0, 1.0, 1.0, 1.0, 1.0]}, {"minimum_eV": -0.39, "height_A": 0.35, "nearest_neighbours_A": {"In": [2.6, 2.61, 2.68, 2.7, 2.75, 2.78], "Se": [2.69]}}, {"hop": "climbed", "top_eV": 1.11, "images_height_A": [0.3, -0.09, -0.99, -1.85, -2.65, -2.7], "images_eV": [-0.33, -0.19, 0.72, 1.11, 0.85, 0.78], "images_cell_moment_muB": [1.0, 1.0, 1.0, 1.0, 1.0, 1.0]}, {"minimum_eV": 0.78, "height_A": -2.7, "nearest_neighbours_A": {"Se": [2.31, 2.61, 2.65], "In": [2.55, 2.57, 3.04]}}], "crosses_this_far_from_the_axis_A": 2.4}, "structures": {"about": "Cartesian positions in Å, from r²SCAN+rVV10, of the guest and of 24 of the sheet's atoms about its way.", "cell": [[16.03, 0.0, 0.0], [-8.015, 13.882, 0.0], [0.0, 0.0, 19.0]], "empty": ["In -1.70 0.98 1.35", "In -1.94 1.12 -1.46", "Se 0.00 0.00 -2.88", "Se -1.94 3.34 2.62", "Se -2.00 3.47 -2.66", "In 0.00 -1.97 1.35", "In 0.00 -2.24 -1.46", "Se 1.92 -3.35 2.62", "Se 2.01 -3.47 -2.66", "In 1.70 0.98 1.35", "In 1.94 1.12 -1.46", "Se 3.86 0.01 2.62", "Se 4.01 0.00 -2.66", "Se 1.94 3.34 2.62", "Se 2.00 3.47 -2.66", "In 4.00 -2.31 1.38", "In 4.02 -2.32 -1.40", "Se -3.86 0.01 2.62", "Se -4.01 0.00 -2.66", "In -1.97 -5.74 1.42", "In -4.00 -2.31 1.38", "In -4.02 -2.32 -1.40", "Se -1.92 -3.35 2.62", "Se -2.01 -3.47 -2.66"], "landing_from_above": ["Rh 0.00 0.00 2.66", "In -1.94 1.12 1.38", "In -2.01 1.16 -1.42", "Se 0.00 0.00 -2.69", "Se -2.00 3.45 2.66", "Se -2.00 3.48 -2.68", "In 0.00 -2.23 1.37", "In 0.00 -2.32 -1.42", "Se 1.99 -3.45 2.66", "Se 2.01 -3.48 -2.68", "In 1.93 1.11 1.38", "In 2.01 1.16 -1.42", "Se 3.99 0.00 2.65", "Se 4.02 -0.01 -2.68", "Se 2.00 3.45 2.66", "Se 2.01 3.48 -2.68", "In 4.00 -2.31 1.39", "In 4.01 -2.32 -1.39", "Se -3.99 0.00 2.65", "Se -4.02 -0.01 -2.68", "In -2.00 -5.78 1.40", "In -4.01 -2.31 1.40", "In -4.01 -2.32 -1.39", "Se -1.99 -3.45 2.66", "Se -2.01 -3.48 -2.68"], "landing_from_below": ["Rh -1.98 -1.57 -2.81", "In -1.72 1.01 1.35", "In -1.95 1.15 -1.47", "Se -0.03 0.14 -3.02", "Se -1.94 3.35 2.61", "Se -2.01 3.53 -2.64", "In 0.05 -1.98 1.41", "In 0.06 -2.20 -1.41", "Se 1.95 -3.37 2.68", "Se 2.00 -3.46 -2.66", "In 1.64 0.97 1.43", "In 1.90 1.08 -1.39", "Se 3.85 0.02 2.62", "Se 3.99 -0.01 -2.63", "Se 1.94 3.35 2.65", "Se 1.99 3.43 -2.63", "In 4.00 -2.32 1.41", "In 4.02 -2.33 -1.37", "Se -3.84 0.02 2.65", "Se -4.01 0.14 -2.83", "In -1.97 -5.71 1.35", "In -4.02 -2.30 1.40", "In -4.01 -2.29 -1.39", "Se -1.92 -3.35 2.61", "Se -2.06 -3.84 -3.26"], "deepest_minimum": ["Rh 0.00 0.00 -0.07", "In -1.83 1.06 1.42", "In -1.98 1.14 -1.53", "Se 0.00 0.00 -2.94", "Se -1.98 3.40 2.67", "Se -2.01 3.50 -2.70", "In 0.00 -2.11 1.42", "In 0.00 -2.28 -1.53", "Se 1.95 -3.41 2.67", "Se 2.03 -3.49 -2.70", "In 1.83 1.06 1.42", "In 1.98 1.14 -1.53", "Se 3.93 0.01 2.67", "Se 4.04 -0.01 -2.70", "Se 1.98 3.40 2.67", "Se 2.01 3.50 -2.70", "In 3.98 -2.30 1.39", "In 3.99 -2.31 -1.39", "Se -3.93 0.01 2.67", "Se -4.04 -0.01 -2.70", "In -1.98 -5.76 1.42", "In -3.98 -2.30 1.39", "In -4.00 -2.31 -1.39", "Se -1.95 -3.41 2.67", "Se -2.03 -3.49 -2.70"], "top_of_the_path": ["Rh -1.78 -1.28 -1.94", "In -1.71 1.10 1.44", "In -1.97 1.27 -1.37", "Se 0.04 0.14 -2.99", "Se -1.98 3.44 2.76", "Se -2.00 3.51 -2.68", "In -0.08 -1.87 1.14", "In 0.39 -2.45 -1.74", "Se 1.83 -3.34 2.49", "Se 2.29 -3.65 -2.84", "In 1.68 1.00 1.30", "In 1.93 1.12 -1.49", "Se 3.82 0.01 2.60", "Se 4.03 -0.01 -2.67", "Se 1.92 3.33 2.63", "Se 2.01 3.50 -2.65", "In 3.97 -2.32 1.37", "In 4.13 -2.32 -1.40", "Se -3.86 0.04 2.67", "Se -4.04 -0.01 -2.74", "In -1.99 -5.73 1.41", "In -4.10 -2.29 1.46", "In -4.17 -2.33 -1.31", "Se -1.91 -3.31 2.51", "Se -2.19 -3.60 -2.78"]}, "run_times": ["relaxation with r²SCAN+rVV10 in our DFT code (4 atoms): 9 s on 8 vCPUs (AMD EPYC).", "starting structures, relaxed by the learned potential PET-MAD-S 1.6 (63 atoms): 28 s on 4 vCPUs (AMD EPYC).", "r²SCAN+rVV10 relaxations in our DFT code, with searches for lower electronic states, 25 runs (63 to 64 atoms): 47 to 367 s each on 16 vCPUs (AMD EPYC, Intel Xeon).", "a search for resting places and paths, by the learned potential PET-MAD-S 1.6 (64 atoms): 544 s on 8 vCPUs (AMD EPYC).", "r²SCAN+rVV10 climbing elastic band in our DFT code, with a search for lower electronic states at its top, 3 runs (64 atoms): 1,039 to 2,661 s each on 16 vCPUs (AMD EPYC).", "single points in our DFT code, with searches for lower electronic states, by r²SCAN+rVV10, rev-vdW-DF2, RPBE, 6 runs (1 to 64 atoms): 60 to 800 s each on 16 vCPUs (AMD EPYC, Intel Xeon).", "HSE06+rVV10 single point in our DFT code, started from r²SCAN+rVV10's, with searches for lower electronic states, 4 runs (1 to 64 atoms): 14 to 28 s each on one H200.", "HSE06+rVV10 single point in our DFT code, started from r²SCAN+rVV10's, with searches for lower electronic states, 2 runs (64 atoms): 29 to 32 s each on one H100.", "single points in our DFT code, with searches for lower electronic states, by r²SCAN+rVV10 (63 atoms): 62 s on 16 vCPUs (Intel Xeon).", "r²SCAN+rVV10 relaxation of the solid metal in our DFT code (1 atoms): 10 s on 8 vCPUs (AMD EPYC)."]}